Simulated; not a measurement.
{"formula": "SrCaCoO4", "space_group": "P-1", "property": "band gap", "method": {"name": "HSE06, without phonons or spin–orbit coupling", "program": "dft", "known_error": "In our tests on 44 magnetic insulators of 3d metals, HSE06 missed the measured gap, mostly an edge of absorption, by 0.7 eV on average, and was usually too wide."}, "notes": ["Whether the gap is direct is judged in the zone of the magnetic cell, which is twice as large as the crystal's primitive cell and folds its bands.", "Excitations within a partly filled d shell can absorb light far below this gap.", "The remaining notes are on the crystal's structure and ground state.", "r²SCAN+U can choose the wrong magnetic order, or give one to a crystal that really has none."], "structure": {"cell": {"a": 5.62, "b": 5.678, "c": 6.803, "alpha": 91, "beta": 108.06, "gamma": 93.58}, "sites": [["Sr", "2i", 0.2287, 0.24, 0.4358], ["Ca", "2i", 0.3047, 0.228, 0.9599], ["Co", "2i", 0.244, 0.7473, 0.1842], ["O", "2i", 0.0456, 0.7659, 0.3431], ["O", "2i", 0.0586, 0.7653, 0.9241], ["O", "2i", 0.4549, 0.5137, 0.2317], ["O", "2i", 0.4764, 0.9944, 0.241]], "relaxed_in": "r²SCAN+U (U = 2.3 eV on Co)", "starting_structure": "a calculated one from the Alexandria database"}, "values": {"band_gap_eV": 3.14, "gap_type": "indirect", "least_direct_gap_eV": 3.17, "sizes_of_the_largest_moments_within_atomic_spheres_μB": {"Co": 3.02, "O": 0.44}}, "ground_state": {"method": "r²SCAN+U", "program": "dft", "energy_above_hull_meV_per_atom": 92, "band_gap_eV": 1.82, "magnetic_order": "antiferromagnetic"}, "notes_on_the_results": {"notes": ["The remaining notes are on the crystal's structure and ground state.", "The crystal's relaxation began in space group P2_1/m with 14 atoms in the primitive cell, and didn't keep that symmetry."]}, "run_times": {"this_property": ["HSE06 single point with band energies (28 atoms, 18 k-points, bands at 11 k-points, spin-polarised): 2.0 min on 16 vCPUs (AMD EPYC)."]}}